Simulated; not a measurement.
{"formula": "Rb2Zn(H2P2O7)2·2H2O", "space_group": "P-1", "property": "infrared spectrum", "method": {"name": "r²SCAN, from the harmonic vibrations at Γ and the Born charges", "program": "dft", "known_error": "In our tests of r²SCAN on 200 measured infrared and Raman lines of 41 crystals, half of the frequencies were within 1.6% and nine in ten within 7%, soft ones worst, but no intensity was compared with a measurement."}, "notes": ["By symmetry, the optical modes are 45Ag, seen in Raman spectra alone; and 45Au, seen in infrared spectra alone.", "Only a few kinds of bond are examined in naming a mode's motion, so it may also stretch others.", "The lines are at their harmonic, transverse frequencies. Stability away from Γ wasn't calculated. Intensities are areas, averaged over directions and for a mole of the formula as it's written. A relative one has the largest as 100, and is null where symmetry forbids the line. Only the main shares of the kinetic energy are given.", "The remaining notes are on the crystal's structure and ground state.", "The gap in r²SCAN is typically 20 to 30% too narrow, by our tests."], "caution": "Some of these results are doubtful; see the notes after them.", "structure": {"cell": {"a": 6.93, "b": 7.382, "c": 7.735, "alpha": 81.46, "beta": 70.85, "gamma": 85.33}, "sites": [["Rb", "2i", 0.4023, 0.7777, 0.2084], ["Zn", "1a", 0, 0, 0], ["H", "2i", 0.1163, 0.3208, 0.7902], ["H", "2i", 0.1208, 0.1861, 0.6478], ["H", "2i", 0.2369, 0.4639, 0.0424], ["H", "2i", 0.4239, 0.2338, 0.4176], ["P", "2i", 0.1551, 0.2324, 0.2576], ["P", "2i", 0.2616, 0.6951, 0.7457], ["O", "2i", 0.0537, 0.2125, 0.7747], ["O", "2i", 0.0864, 0.7339, 0.6475], ["O", "2i", 0.1908, 0.1147, 0.1064], ["O", "2i", 0.2345, 0.1562, 0.4134], ["O", "2i", 0.2462, 0.4255, 0.1724], ["O", "2i", 0.2373, 0.5015, 0.8444], ["O", "2i", 0.2537, 0.8418, 0.8633], ["O", "2i", 0.4533, 0.7084, 0.5691]], "relaxed_in": "r²SCAN", "starting_structure": "a calculated one from the Materials Project"}, "values": {"infrared_active_lines": 45, "strongest_line_cm-1": 2619, "its_intensity_km_per_mol": 7995, "total_intensity_km_per_mol": 34849, "highest_polar_longitudinal_frequency_cm-1": 3492, "lines": [{"frequency_cm-1": 48, "symmetry": "Ag", "relative_intensity": null, "raman_active": true, "kinetic_energy": "Rb 45%, O 39%, P 15%"}, {"frequency_cm-1": 57, "symmetry": "Ag", "relative_intensity": null, "raman_active": true, "kinetic_energy": "Rb 74%, O 18%"}, {"frequency_cm-1": 58, "symmetry": "Au", "relative_intensity": 0, "raman_active": false, "kinetic_energy": "Rb 65%, O 25%"}, {"frequency_cm-1": 60, "symmetry": "Ag", "relative_intensity": null, "raman_active": true, "kinetic_energy": "Rb 55%, O 32%"}, {"frequency_cm-1": 66, "symmetry": "Au", "relative_intensity": 0, "raman_active": false, "kinetic_energy": "O 43%, Rb 40%"}, {"frequency_cm-1": 74, "symmetry": "Ag", "relative_intensity": null, "raman_active": true, "kinetic_energy": "Rb 76%, O 19%"}, {"frequency_cm-1": 77, "symmetry": "Au", "relative_intensity": 0, "raman_active": false, "kinetic_energy": "O 56%, Rb 23%"}, {"frequency_cm-1": 90, "symmetry": "Ag", "relative_intensity": null, "raman_active": true, "kinetic_energy": "O 69%, Rb 16%"}, {"frequency_cm-1": 95, "symmetry": "Au", "relative_intensity": 0, "raman_active": false, "kinetic_energy": "Rb 61%, O 25%"}, {"frequency_cm-1": 101, "symmetry": "Au", "relative_intensity": 0, "raman_active": false, "kinetic_energy": "O 72%, Rb 21%", "motion": "bends H₂P₂O₇ groups"}, {"frequency_cm-1": 106, "symmetry": "Ag", "relative_intensity": null, "raman_active": true, "kinetic_energy": "O 78%, Rb 15%", "motion": "bends H₂P₂O₇ groups"}, {"frequency_cm-1": 109, "symmetry": "Ag", "relative_intensity": null, "raman_active": true, "kinetic_energy": "O 74%, P 24%", "motion": "shifts H₂P₂O₇ groups"}, {"frequency_cm-1": 127, "symmetry": "Au", "relative_intensity": 0, "raman_active": false, "kinetic_energy": "O 44%, Zn 40%"}, {"frequency_cm-1": 128, "symmetry": "Ag", "relative_intensity": null, "raman_active": true, "kinetic_energy": "O 64%, P 24%", "motion": "turns H₂P₂O₇ groups"}, {"frequency_cm-1": 143, "symmetry": "Ag", "relative_intensity": null, "raman_active": true, "kinetic_energy": "O 80%"}, {"frequency_cm-1": 147, "symmetry": "Au", "relative_intensity": 0, "raman_active": false, "kinetic_energy": "O 67%, P 18%", "motion": "turns H₂P₂O₇ groups"}, {"frequency_cm-1": 154, "symmetry": "Ag", "relative_intensity": null, "raman_active": true, "kinetic_energy": "O 82%"}, {"frequency_cm-1": 154, "symmetry": "Au", "relative_intensity": 1, "raman_active": false, "kinetic_energy": "O 47%, Zn 45%"}, {"frequency_cm-1": 162, "symmetry": "Au", "relative_intensity": 0, "raman_active": false, "kinetic_energy": "O 71%, Zn 15%"}, {"frequency_cm-1": 176, "symmetry": "Au", "relative_intensity": 1, "raman_active": false, "kinetic_energy": "O 72%, Zn 22%", "motion": "shifts H₂O groups"}, {"frequency_cm-1": 183, "symmetry": "Ag", "relative_intensity": null, "raman_active": true, "kinetic_energy": "O 90%"}, {"frequency_cm-1": 195, "symmetry": "Ag", "relative_intensity": null, "raman_active": true, "kinetic_energy": "O 80%, P 17%"}, {"frequency_cm-1": 204, "symmetry": "Au", "relative_intensity": 1, "raman_active": false, "kinetic_energy": "O 58%, Zn 36%"}, {"frequency_cm-1": 212, "symmetry": "Au", "relative_intensity": 0, "raman_active": false, "kinetic_energy": "O 74%, Zn 17%"}, {"frequency_cm-1": 230, "symmetry": "Ag", "relative_intensity": null, "raman_active": true, "kinetic_energy": "O 87%", "motion": "bends H₂P₂O₇ groups"}, {"frequency_cm-1": 238, "symmetry": "Au", "relative_intensity": 1, "raman_active": false, "kinetic_energy": "O 69%"}, {"frequency_cm-1": 243, "symmetry": "Ag", "relative_intensity": null, "raman_active": true, "kinetic_energy": "O 87%", "motion": "shifts H₂O groups"}, {"frequency_cm-1": 265, "symmetry": "Au", "relative_intensity": 1, "raman_active": false, "kinetic_energy": "O 83%"}, {"frequency_cm-1": 294, "symmetry": "Ag", "relative_intensity": null, "raman_active": true, "kinetic_energy": "O 94%", "motion": "bends H₂P₂O₇ groups"}, {"frequency_cm-1": 306, "symmetry": "Au", "relative_intensity": 0, "raman_active": false, "kinetic_energy": "O 87%", "motion": "bends H₂P₂O₇ groups"}, {"frequency_cm-1": 309, "symmetry": "Ag", "relative_intensity": null, "raman_active": true, "kinetic_energy": "O 92%", "motion": "bends H₂P₂O₇ groups"}, {"frequency_cm-1": 328, "symmetry": "Au", "relative_intensity": 4, "raman_active": false, "kinetic_energy": "O 82%", "motion": "bends H₂P₂O₇ groups"}, {"frequency_cm-1": 340, "symmetry": "Ag", "relative_intensity": null, "raman_active": true, "kinetic_energy": "O 90%"}, {"frequency_cm-1": 344, "symmetry": "Au", "relative_intensity": 0, "raman_active": false, "kinetic_energy": "O 76%", "motion": "shifts H₂O groups"}, {"frequency_cm-1": 373, "symmetry": "Au", "relative_intensity": 4, "raman_active": false, "kinetic_energy": "O 85%", "motion": "bends H₂P₂O₇ groups"}, {"frequency_cm-1": 379, "symmetry": "Ag", "relative_intensity": null, "raman_active": true, "kinetic_energy": "O 83%", "motion": "bends H₂P₂O₇ groups"}, {"frequency_cm-1": 408, "symmetry": "Au", "relative_intensity": 0, "raman_active": false, "kinetic_energy": "O 91%", "motion": "bends H₂P₂O₇ groups"}, {"frequency_cm-1": 409, "symmetry": "Ag", "relative_intensity": null, "raman_active": true, "kinetic_energy": "O 92%", "motion": "bends H₂P₂O₇ groups"}, {"frequency_cm-1": 453, "symmetry": "Ag", "relative_intensity": null, "raman_active": true, "kinetic_energy": "O 69%, P 27%", "motion": "bends H₂P₂O₇ groups"}, {"frequency_cm-1": 455, "symmetry": "Au", "relative_intensity": 1, "raman_active": false, "kinetic_energy": "O 84%", "motion": "bends H₂P₂O₇ groups"}, {"frequency_cm-1": 469, "symmetry": "Ag", "relative_intensity": null, "raman_active": true, "kinetic_energy": "O 84%", "motion": "bends H₂P₂O₇ groups"}, {"frequency_cm-1": 473, "symmetry": "Au", "relative_intensity": 8, "raman_active": false, "kinetic_energy": "O 70%, P 26%", "motion": "bends H₂P₂O₇ groups"}, {"frequency_cm-1": 506, "symmetry": "Au", "relative_intensity": 3, "raman_active": false, "kinetic_energy": "O 74%, P 24%", "motion": "bends H₂P₂O₇ groups"}, {"frequency_cm-1": 509, "symmetry": "Ag", "relative_intensity": null, "raman_active": true, "kinetic_energy": "O 79%, P 17%", "motion": "bends H₂P₂O₇ groups"}, {"frequency_cm-1": 527, "symmetry": "Au", "relative_intensity": 5, "raman_active": false, "kinetic_energy": "O 74%, P 25%", "motion": "bends H₂P₂O₇ groups"}, {"frequency_cm-1": 532, "symmetry": "Ag", "relative_intensity": null, "raman_active": true, "kinetic_energy": "O 68%, P 29%", "motion": "bends H₂P₂O₇ groups"}, {"frequency_cm-1": 547, "symmetry": "Ag", "relative_intensity": null, "raman_active": true, "kinetic_energy": "O 76%, P 22%", "motion": "bends H₂P₂O₇ groups"}, {"frequency_cm-1": 562, "symmetry": "Au", "relative_intensity": 3, "raman_active": false, "kinetic_energy": "O 72%, P 24%", "motion": "bends H₂P₂O₇ groups"}, {"frequency_cm-1": 580, "symmetry": "Au", "relative_intensity": 0, "raman_active": false, "kinetic_energy": "O 77%, P 21%", "motion": "bends H₂P₂O₇ groups"}, {"frequency_cm-1": 581, "symmetry": "Ag", "relative_intensity": null, "raman_active": true, "kinetic_energy": "O 75%, P 23%", "motion": "bends H₂P₂O₇ groups"}, {"frequency_cm-1": 662, "symmetry": "Au", "relative_intensity": 3, "raman_active": false, "kinetic_energy": "H 92%", "motion": "turns H₂O groups"}, {"frequency_cm-1": 663, "symmetry": "Ag", "relative_intensity": null, "raman_active": true, "kinetic_energy": "H 92%", "motion": "turns H₂O groups"}, {"frequency_cm-1": 712, "symmetry": "Ag", "relative_intensity": null, "raman_active": true, "kinetic_energy": "H 47%, O 29%, P 24%"}, {"frequency_cm-1": 719, "symmetry": "Au", "relative_intensity": 6, "raman_active": false, "kinetic_energy": "H 39%, O 33%, P 27%"}, {"frequency_cm-1": 746, "symmetry": "Au", "relative_intensity": 4, "raman_active": false, "kinetic_energy": "H 59%, O 26%", "motion": "turns H₂O groups"}, {"frequency_cm-1": 761, "symmetry": "Ag", "relative_intensity": null, "raman_active": true, "kinetic_energy": "H 51%, O 32%, P 17%"}, {"frequency_cm-1": 802, "symmetry": "Ag", "relative_intensity": null, "raman_active": true, "kinetic_energy": "H 93%", "motion": "turns H₂O groups"}, {"frequency_cm-1": 809, "symmetry": "Au", "relative_intensity": 1, "raman_active": false, "kinetic_energy": "H 91%", "motion": "turns H₂O groups"}, {"frequency_cm-1": 898, "symmetry": "Ag", "relative_intensity": null, "raman_active": true, "kinetic_energy": "O 71%, P 21%", "motion": "stretches P–O antisymmetrically"}, {"frequency_cm-1": 908, "symmetry": "Au", "relative_intensity": 5, "raman_active": false, "kinetic_energy": "H 73%, O 18%", "motion": "bends H₂P₂O₇ groups"}, {"frequency_cm-1": 914, "symmetry": "Au", "relative_intensity": 22, "raman_active": false, "kinetic_energy": "O 55%, H 31%", "motion": "stretches P–O antisymmetrically"}, {"frequency_cm-1": 928, "symmetry": "Ag", "relative_intensity": null, "raman_active": true, "kinetic_energy": "H 82%, O 16%", "motion": "bends H₂P₂O₇ groups"}, {"frequency_cm-1": 943, "symmetry": "Au", "relative_intensity": 6, "raman_active": false, "kinetic_energy": "H 63%, O 30%", "motion": "bends H₂P₂O₇ groups"}, {"frequency_cm-1": 959, "symmetry": "Ag", "relative_intensity": null, "raman_active": true, "kinetic_energy": "O 79%", "motion": "stretches P–O"}, {"frequency_cm-1": 964, "symmetry": "Ag", "relative_intensity": null, "raman_active": true, "kinetic_energy": "H 81%, O 15%", "motion": "bends H₂P₂O₇ groups"}, {"frequency_cm-1": 966, "symmetry": "Au", "relative_intensity": 11, "raman_active": false, "kinetic_energy": "O 64%, H 26%", "motion": "stretches P–O"}, {"frequency_cm-1": 982, "symmetry": "Au", "relative_intensity": 3, "raman_active": false, "kinetic_energy": "O 74%, P 25%", "motion": "stretches P–O"}, {"frequency_cm-1": 990, "symmetry": "Ag", "relative_intensity": null, "raman_active": true, "kinetic_energy": "O 63%, P 29%", "motion": "stretches P–O"}, {"frequency_cm-1": 1067, "symmetry": "Ag", "relative_intensity": null, "raman_active": true, "kinetic_energy": "O 67%, P 30%", "motion": "stretches P–O"}, {"frequency_cm-1": 1082, "symmetry": "Au", "relative_intensity": 22, "raman_active": false, "kinetic_energy": "O 64%, P 33%", "motion": "stretches P–O"}, {"frequency_cm-1": 1094, "symmetry": "Au", "relative_intensity": 5, "raman_active": false, "kinetic_energy": "O 66%, P 32%", "motion": "stretches P–O symmetrically"}, {"frequency_cm-1": 1103, "symmetry": "Ag", "relative_intensity": null, "raman_active": true, "kinetic_energy": "O 62%, P 37%", "motion": "stretches P–O"}, {"frequency_cm-1": 1165, "symmetry": "Au", "relative_intensity": 17, "raman_active": false, "kinetic_energy": "O 55%, P 42%", "motion": "stretches P–O antisymmetrically"}, {"frequency_cm-1": 1166, "symmetry": "Ag", "relative_intensity": null, "raman_active": true, "kinetic_energy": "O 55%, P 42%", "motion": "stretches P–O antisymmetrically"}, {"frequency_cm-1": 1182, "symmetry": "Au", "relative_intensity": 21, "raman_active": false, "kinetic_energy": "O 54%, P 43%", "motion": "stretches P–O antisymmetrically"}, {"frequency_cm-1": 1206, "symmetry": "Ag", "relative_intensity": null, "raman_active": true, "kinetic_energy": "O 54%, P 42%", "motion": "stretches P–O antisymmetrically"}, {"frequency_cm-1": 1298, "symmetry": "Ag", "relative_intensity": null, "raman_active": true, "kinetic_energy": "H 92%", "motion": "bends H₂P₂O₇ groups"}, {"frequency_cm-1": 1302, "symmetry": "Au", "relative_intensity": 5, "raman_active": false, "kinetic_energy": "H 93%", "motion": "bends H₂P₂O₇ groups"}, {"frequency_cm-1": 1357, "symmetry": "Au", "relative_intensity": 7, "raman_active": false, "kinetic_energy": "H 90%", "motion": "bends H₂P₂O₇ groups"}, {"frequency_cm-1": 1357, "symmetry": "Ag", "relative_intensity": null, "raman_active": true, "kinetic_energy": "H 91%", "motion": "bends H₂P₂O₇ groups"}, {"frequency_cm-1": 1664, "symmetry": "Au", "relative_intensity": 2, "raman_active": false, "kinetic_energy": "H 94%", "motion": "bends H₂O groups"}, {"frequency_cm-1": 1666, "symmetry": "Ag", "relative_intensity": null, "raman_active": true, "kinetic_energy": "H 94%", "motion": "bends H₂O groups"}, {"frequency_cm-1": 2570, "symmetry": "Ag", "relative_intensity": null, "raman_active": true, "kinetic_energy": "H 92%", "motion": "stretches O–H"}, {"frequency_cm-1": 2619, "symmetry": "Au", "relative_intensity": 100, "raman_active": false, "kinetic_energy": "H 92%", "motion": "stretches O–H"}, {"frequency_cm-1": 2640, "symmetry": "Au", "relative_intensity": 87, "raman_active": false, "kinetic_energy": "H 93%", "motion": "stretches O–H"}, {"frequency_cm-1": 2654, "symmetry": "Ag", "relative_intensity": null, "raman_active": true, "kinetic_energy": "H 92%", "motion": "stretches O–H"}, {"frequency_cm-1": 3419, "symmetry": "Ag", "relative_intensity": null, "raman_active": true, "kinetic_energy": "H 96%", "motion": "stretches O–H symmetrically"}, {"frequency_cm-1": 3420, "symmetry": "Au", "relative_intensity": 22, "raman_active": false, "kinetic_energy": "H 96%", "motion": "stretches O–H symmetrically"}, {"frequency_cm-1": 3457, "symmetry": "Ag", "relative_intensity": null, "raman_active": true, "kinetic_energy": "H 92%", "motion": "stretches O–H antisymmetrically"}, {"frequency_cm-1": 3459, "symmetry": "Au", "relative_intensity": 47, "raman_active": false, "kinetic_energy": "H 92%", "motion": "stretches O–H antisymmetrically"}]}, "ground_state": {"method": "r²SCAN", "program": "dft", "energy_above_hull_meV_per_atom": 0, "magnetic_order": "none"}, "notes_on_the_results": {"notes": ["The second strongest line, at 2640 cm⁻¹, is 87% as strong as the strongest, so a small error could make them change places.", "The Born charges, as means over directions and each element's atoms, are 1.26 for Rb, 2.31 for Zn, 0.73 for H, 3.29 for P and −1.49 for O. A line's dipole needn't follow from the mean Born charges, since their principal values run from 0.27 to 2.14 for H and from −2.97 to −0.78 for O.", "A proton lies in a short hydrogen bond, which harmonic vibrations describe poorly."]}, "run_times": {"this_property": ["r²SCAN DFPT Γ-point phonons, permittivity and Born charges with their ground state (31 atoms, 36 k-points, further k-points of its own for the field's response): 2.2 min on 16 vCPUs (Intel Xeon)."]}}